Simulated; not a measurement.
{"formula": "Ni8Rh2Zn", "space_group": "C2/m", "property": "relaxed structure and formation energy", "method": {"name": "r²SCAN", "program": "dft", "known_error": "On magnetic metals in our tests, it missed measured formation enthalpies by 0.08 eV per atom and volumes by 2% on average. Its competing phases and elements may have used any of our builds. Put on one zero, their energies agreed within 0.13 meV per atom in nine of ten, but about one magnetic run in fifty ended in another state."}, "notes": ["A learned potential took the relaxation's first steps, and DFT finished it. No distortion of lower symmetry was looked for, except any that an order of spins or orbitals brings, so the crystal may be unstable against one.", "The hull is built from a list of measured and predicted phases of these elements, in the same method. Most of those were relaxed by a learned potential and then loosely by DFT, which in a few left the potential's cell as it was.", "In our tests the cohesive energies of 22 transition metals missed by 0.4 eV per atom on average, and a compound carries its elements' errors in proportion.", "The states at the Fermi level are averaged over about 0.1 eV.", "A label such as Ni1 counts that element's sites, in the structure's order.", "The formation energy is relative to ferromagnetic fcc Ni, fcc Rh and hcp Zn.", "Our list of phases has no other structure of this formula, so none was compared.", "The calculation leaves out spin–orbit coupling, which is strong on Rh, and can change or remove the moments, and with them the order and any gap.", "r²SCAN can give a metal moments that are too large, or that the real one lacks, and can choose the wrong order."], "values": {"formation_energy_eV_per_atom": -0.031, "energy_above_hull_meV_per_atom": 49, "cohesive_energy_eV_per_atom": 4.54, "band_gap_eV": 0.0, "states_at_fermi_level_per_eV_per_atom": 0.96, "unenhanced_sommerfeld_coefficient_mJ_per_K2_per_mol_of_atoms": 2.27, "density_g_per_cm3": 9.79, "volume_Å3_per_atom": 11.42, "magnetic_order": "ferromagnetic", "kind_of_order_is_decided_in_this_method": true, "net_moment_μB_per_formula_unit": 7.05, "dimensions_of_bonding": 3, "is_polar": false, "nearest_neighbours_Å": {"Ni–Ni": 2.44, "Ni–Rh": 2.48, "Ni–Zn": 2.5}, "neighbours": {"Ni1": "8 Ni at 2.44 to 2.55 Å, 1 Zn at 2.52 Å and 3 Rh (2 at 2.55 and 1 at 2.60 Å) [cuboctahedron]", "Ni2": "3 Rh (1 at 2.48 and 2 at 2.52 Å), 1 Zn at 2.50 Å and 8 Ni at 2.52 to 2.57 Å [cuboctahedron]", "Ni3": "7 Ni at 2.50 to 2.57 Å, 2 Zn at 2.50 Å and 3 Rh (2 at 2.54 and 1 at 2.58 Å) [cuboctahedron]", "Ni4": "9 Ni at 2.48 to 2.53 Å, 1 Rh at 2.49 Å and 2 Zn at 2.54 Å [cuboctahedron]", "Rh": "10 Ni at 2.48 to 2.60 Å and 2 Rh at 2.61 Å [cuboctahedron]", "Zn": "12 Ni (6 at 2.50, 2 at 2.52 and 4 at 2.54 Å) [cuboctahedron]"}, "shortest_distances_of_other_pairs_Å": {"Rh–Zn": 3.56, "Zn–Zn": 3.58}, "lowest_mixture_of_other_formulas": [{"formula": "Ni4Rh", "space_group": "I4/m", "share_of_atoms": 0.455, "formation_energy_eV_per_atom": -0.002, "structure_is_from": "Alexandria"}, {"formula": "Ni", "share_of_atoms": 0.364}, {"formula": "RhZn", "space_group": "Pm-3m", "share_of_atoms": 0.182, "formation_energy_eV_per_atom": -0.436, "structure_is_from": "the Materials Project"}], "energy_above_that_mixture_meV_per_atom": 49}, "structure": {"cell": {"a": 12.851, "b": 3.582, "c": 5.667, "beta": 105.63}, "sites": [["Ni", "4i", 0.0877, 0, 0.4554], ["Ni", "4i", 0.1804, 0, 0.9121], ["Ni", "4i", 0.3657, 0, 0.821], ["Ni", "4i", 0.4554, 0, 0.2764], ["Rh", "4i", 0.2741, 0, 0.3563], ["Zn", "2a", 0, 0, 0]], "relaxed_in": "r²SCAN", "before_relaxation": {"source": "a calculated one from the Alexandria database", "space_group": "C2/m", "cell": {"a": 12.991, "b": 3.623, "c": 5.731, "beta": 105.66}, "sites": [["Ni", "4i", 0.0879, 0, 0.4553], ["Ni", "4i", 0.1806, 0, 0.9118], ["Ni", "4i", 0.3652, 0, 0.8219], ["Ni", "4i", 0.4559, 0, 0.2767], ["Rh", "4i", 0.2745, 0, 0.3579], ["Zn", "2a", 0, 0, 0]]}}, "run_times": {"relaxation_and_ground_state": ["The learned potential PET-OMat, first guess at the structure, which DFT may not use (11 atoms): 8 s on 4 vCPUs (Intel Xeon).", "r²SCAN single point, 2 runs (11 atoms): 20 s (392 k-points, light settings) and 23 s (80 k-points, spin-polarised) on 4 vCPUs (Intel Xeon).", "r²SCAN single point, 48 runs (spin-polarised): from 15 s (11 atoms, 392 k-points, light settings) to 3.0 min (44 atoms, 108 k-points, light settings) on 16 vCPUs (Intel Xeon), summing to 37 min.", "r²SCAN relaxation, 3 runs (spin-polarised, 5 steps): from 32 s (11 atoms, 336 k-points) to 48 s (22 atoms, 144 k-points) on 16 vCPUs (Intel Xeon), summing to 2.0 min.", "r²SCAN single point, 4 runs (11 atoms, 392 k-points, spin-polarised, light settings): 2.0 to 9.6 min each on 16 vCPUs (Intel Xeon), summing to 28 min.", "r²SCAN single point with band energies, 2 runs (11 atoms, 800 k-points, bands at 241 k-points, spin-polarised): 68 to 88 s each on 16 vCPUs (Intel Xeon).", "Together these used 19 vCPU-hours."]}}